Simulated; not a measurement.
{"formula": "Rb2KSbSe4", "space_group": "I-42m", "property": "electric field gradients and quadrupole couplings", "method": {"name": "r²SCAN+rVV10", "program": "dft", "known_error": "In our tests on 74 crystals, 83 quadrupole couplings of various elements lay typically 10% from the measured ones, and within 25% four times in five, though small ones can be far off."}, "notes": ["The gradients are for atoms at rest. Vzz is the tensor's principal value of largest size. A coupling is the size of eQVzz/h, for the isotope's tabulated quadrupole moment Q (Stone, IAEA, INDC(NDS)-0833, 2021).", "Spin–orbit coupling is left out, which can move the gradients at and beside Sb. In our tests it moved some heavy elements' by next to nothing, and Bi's in Bi₂Se₃ by over half.", "The remaining notes are on the crystal's structure and ground state.", "The gap in r²SCAN+rVV10 is typically 20 to 30% too narrow, by our tests."], "structure": {"cell": {"a": 8.217, "c": 7.946}, "sites": [["Rb", "4c", 0, 0.5, 0], ["K", "2a", 0, 0, 0], ["Sb", "2b", 0, 0, 0.5], ["Se", "8i", 0.175, 0.175, 0.3157]], "relaxed_in": "r²SCAN+rVV10", "starting_structure": "a calculated one from the Alexandria database"}, "values": {"sites": {"Rb": {"Vzz_1e21_V_per_m2": -5.96, "asymmetry": 0.21, "isotope": "87Rb", "quadrupole_coupling_size_MHz": 19.2, "highest_NQR_line_MHz": 9.69}, "K": {"Vzz_1e21_V_per_m2": -2.55, "asymmetry": 0.0, "isotope": "39K", "quadrupole_coupling_size_MHz": 3.72, "highest_NQR_line_MHz": 1.86}, "Sb": {"Vzz_1e21_V_per_m2": -0.21, "asymmetry": 0.0, "Vzz_axis": "along c", "isotope": "121Sb", "quadrupole_coupling_size_MHz": 2.77, "highest_NQR_line_MHz": 0.831}, "Se": {"Vzz_1e21_V_per_m2": 47.9, "asymmetry": 0.0}}}, "ground_state": {"method": "r²SCAN+rVV10", "program": "dft", "energy_above_hull_meV_per_atom": 8, "magnetic_order": "none"}, "notes_on_the_results": {"notes": ["By Löwdin's projections, Sb's p orbital along the axis of Vzz holds 0.88 electrons, and the two across it 0.88 each on average. These counts move charge from anions to cations, so they compare only between sites with like neighbours, and to about 0.03 electron. In our tests an imbalance of under 0.2 electron followed the gradient poorly."]}, "run_times": {"this_property": ["r²SCAN+rVV10 single point with electric field gradients (8 atoms, 192 k-points): 28 s on 4 vCPUs (Intel Xeon).", "r²SCAN+rVV10 single point (8 atoms, 192 k-points): 41 s on 4 vCPUs (Intel Xeon).", "Together these used 4.6 vCPU-minutes."]}}